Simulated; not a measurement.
{"formula": "Na3Li(SO4)2·6H2O", "space_group": "R3c", "property": "relaxed structure and ground state", "method": {"name": "PBE0", "program": "dft", "in_general": "The crystal is relaxed with density functional theory in a plane-wave PAW code, using PBE0, a hybrid functional with a quarter of exact exchange, with spin. DFT starts from a learned potential's guess (PET-MAD or PET-OMat) where that lies near the starting structure, and from the starting structure too where the guess goes far. A few collinear magnetic orders are tried wherever a moment survives, and the relaxation keeps the starting symmetry unless such an order lowers it. All this is at 0 K, for perfectly ordered crystals, without zero-point energy, spin–orbit coupling, a Hubbard U or long-range dispersion forces. Here r²SCAN relaxes each crystal first and searches its magnetic orders. PBE0 then relaxes it again on a coarser k-mesh, and its energy is corrected to the usual mesh by the change that r²SCAN shows between the two. In HSE06, where we tested it, that leaves an error of about 2 meV per atom in an insulator, and up to 20 in a metal. Where both functionals give a crystal no moments and a gap of over 0.15 eV, and r²SCAN shows that the coarser mesh displaces its structure, that is corrected in the same way."}, "structure": {"cell": {"a": 8.455, "c": 30.338}, "sites": [["Na", "18b", 0.0271, 0.2659, 0], ["Li", "6a", 0, 0, 0.2585], ["H", "18b", -0.0025, 0.3222, 0.8744], ["H", "18b", 0.0409, 0.4367, 0.4575], ["H", "18b", 0.105, 0.3394, 0.4246], ["H", "18b", 0.1494, 0.4585, 0.2387], ["S", "6a", 0, 0, 0.1478], ["S", "6a", 0, 0, 0.3994], ["O", "6a", 0, 0, 0.1956], ["O", "6a", 0, 0, 0.4479], ["O", "18b", 0.0641, 0.1874, 0.3827], ["O", "18b", 0.1195, 0.4298, 0.2076], ["O", "18b", 0.1476, 0.4298, 0.4484], ["O", "18b", 0.1905, 0.4868, 0.2974]], "relaxed_in": "PBE0", "starting_structure": "a calculated one from the Open Quantum Materials Database", "before_relaxation": {"space_group": "R3c", "cell": {"a": 8.251, "c": 29.656}, "sites": [["Na", "18b", 0.03, 0.2608, 0], ["Li", "6a", 0, 0, 0.2619], ["H", "18b", 0.0055, 0.3261, 0.8746], ["H", "18b", 0.0327, 0.4371, 0.4593], ["H", "18b", 0.0995, 0.3383, 0.4242], ["H", "18b", 0.1503, 0.4543, 0.2407], ["S", "6a", 0, 0, 0.1489], ["S", "6a", 0, 0, 0.3978], ["O", "6a", 0, 0, 0.198], ["O", "6a", 0, 0, 0.4479], ["O", "18b", 0.0655, 0.1936, 0.3806], ["O", "18b", 0.121, 0.4247, 0.2082], ["O", "18b", 0.1422, 0.4257, 0.4503], ["O", "18b", 0.1828, 0.4827, 0.2978]]}}, "values": {"volume_Å3_per_atom": 9.78, "density_g_per_cm3": 2.0, "formation_energy_eV_per_atom": -1.434, "band_gap_eV": 7.78, "least_direct_gap_eV": 7.78, "magnetic_order": "none"}, "notes_on_the_results": {"notes": ["Relaxed Na₃Li(SO₄)₂·6H₂O: space group R3c, 64 atoms in the primitive cell, 9.78 Å³ per atom, 2.00 g/cm³", "Neighbours: Na has 6 O at 2.38 to 2.66 Å [NaO₆ octahedron, uneven bonds, angles 77 to 105°]. Li has 4 O (1 at 1.91 and 3 at 1.96 Å) [LiO₄ tetrahedron]. H1, H2 and H4 have 1 O at 0.97 Å, and face 1 O at 1.81 to 1.93 Å (O–H···O 162 to 174°). H3 has 1 O at 0.98 Å, and faces 1 O at 1.72 Å (O–H···O 171°). S1 and S2 have 4 O at 1.45 to 1.48 Å. O1 has 1 S at 1.45 Å and 1 Li at 1.91 Å. O2 has 1 S at 1.47 Å and 3 Na at 2.66 Å. O3 and O6 have 1 S at 1.48 Å and 1 Na at 2.38 to 2.53 Å. O4 has 2 H at 0.97 Å (104° apart) and 2 Na at 2.38 and 2.39 Å (Na–O–Na 102°). O5 has 2 H at 0.97 and 0.98 Å (105° apart), 1 Li at 1.96 Å and 1 Na at 2.46 Å. The shortest Na–Na distance is 3.71 Å and Na–Li 3.82 Å.", "Formation energy: −1.434 eV per atom, from bcc Na (space group Im-3m), bcc Li (space group Im-3m), H₂ molecules, orthorhombic S₈ (space group Fddd) and O₂ molecules.", "Magnetism: no moments.", "r²SCAN had relaxed the crystal to 9.49 Å³ per atom.", "Band gap (PBE0): 7.78 eV, direct, at Γ. On this structure r²SCAN's gap is 5.81 eV, and direct."]}, "run_times": {"this_calculation": ["The learned potential PET-MAD, first guess at the structure, which DFT may not use (64 atoms): 16 s on 4 vCPUs (Intel Xeon).", "r²SCAN single point, 3 runs (64 atoms): from 17 s (25 k-points, spin-polarised) to 33 s (108 k-points) on 16 vCPUs, summing to 67 s.", "r²SCAN single point (64 atoms, 2×2×2 k-mesh): 10 s on 4 vCPUs (AMD EPYC).", "r²SCAN relaxation (64 atoms, 25 k-points, 5 steps): 43 s on 16 vCPUs (AMD EPYC).", "PBE0 relaxation (64 atoms, 2×2×2 k-mesh, 7 steps): 52 s on 16 vCPUs (AMD EPYC).", "r²SCAN single point with band energies, 2 runs (64 atoms, 25 k-points): 11 s (bands at 4 k-points) and 20 s (bands at 26 k-points) on 16 vCPUs (AMD EPYC).", "PBE0 single point (64 atoms, 16 k-points): 29 s on 16 vCPUs (AMD EPYC).", "Together these used 61 vCPU-minutes."]}}